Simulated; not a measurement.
{"formula": "Mg2NiO3", "space_group": "C2/m", "property": "orbital make-up of the electronic states", "method": {"name": "r²SCAN+U (U = 2.4 eV on Ni), with Löwdin's projections of the states", "program": "our DFT code", "known_error": "In our tests on eleven compounds of Cr to Ni, VASP's U, which acts on other orbitals than our DFT code's, gave the d states 1 to 9 points more of the valence edge, in one made the lowest empty state another band's, and moved the d states' centre up by up to 0.4 eV and the anion's p down by up to 0.6 in the five where those were compared, while another choice of orbitals often changes a share by 10 to 60% of itself."}, "notes": ["Our DFT code projects the states on free atoms' orbitals, made orthogonal by Löwdin's method, and our own script averages over energy, so counts and shares are approximate.", "A shell's centre is the mean energy of the middle 80% of its filled states, over all its element's atoms, and its marks are the means around their 10% and 90% points. Its count includes its share of the bonds, so a formally empty shell has one too.", "What a shell has below the lowest energy that is counted, as in the 2s bands of N, O and F, is left out, so its count can be short.", "Energies are from the valence-band top, and states are counted down to −12 eV. A shell may have gaps between its marks, so its centre is a mean and needn't be a level. Weight in a distant band can pull a mark far out, and the centre too.", "The U lowers the filled states of the shell that it acts on and raises the empty ones, so these figures depend on its size.", "The shares of the highest filled and the lowest empty state are means over any states that are degenerate with them. Those within 0.3 eV can differ, since a flatter band nearby can outweigh that state.", "The rest of the states lies in shells that aren't named, such as most elements' outer s, or in no orbital, as between the atoms. Most metals' empty p shells aren't projected on, so their neighbours' counts and shares take in part of that weight.", "The remaining notes are on the crystal's structure and ground state.", "In our tests on oxides of divalent Mn or Ni, the gap in r²SCAN with a U was mostly too narrow, by up to 1.8 eV.", "r²SCAN+U can choose the wrong magnetic order, or give one to a crystal that really has none."], "values": {"filled_shells": {"Ni 3d": {"electrons_per_atom": 8.2, "centre_eV": -2.52, "lower_mark_eV": -5.0, "upper_mark_eV": -0.7}, "O 2p": {"electrons_per_atom": 5.4, "centre_eV": -2.59, "lower_mark_eV": -4.9, "upper_mark_eV": -0.6}}, "shares_within_0.3_eV_of_the_valence_band_top_percent": {"O 2p": 72, "Ni 3d": 25, "the rest": 2}, "shares_within_0.3_eV_of_the_conduction_band_bottom_percent": {"Ni 3d": 84, "O 2p": 12, "the rest": 4}, "shares_of_the_highest_filled_state_percent": {"O 2p": 77, "Ni 3d": 21, "the rest": 2}, "shares_of_the_lowest_empty_state_percent": {"Ni 3d": 83, "O 2p": 10, "the rest": 8}}, "structure": {"cell": {"a": 5.144, "b": 8.91, "c": 5.127, "beta": 109.53}, "sites": [["Mg", "2a", 0, 0, 0], ["Mg", "2d", 0, 0.5, 0.5], ["Mg", "4g", 0, 0.3317, 0], ["Ni", "4h", 0, 0.1664, 0.5], ["O", "4i", 0.2524, 0, 0.7525], ["O", "8j", 0.25, 0.3341, 0.7524]], "relaxed_in": "r²SCAN+U (U = 2.4 eV on Ni)", "starting_structure": "a calculated one from the Alexandria database"}, "ground_state": {"method": "r²SCAN+U", "program": "our DFT code", "energy_above_hull_meV_per_atom": 7, "magnetic_order": "antiferromagnetic"}, "run_times": {"this_property": ["Our DFT code, r²SCAN+U single point with density of states (24 atoms, 108 k-points, 1,014-point k-mesh for the density of states, spin-polarised): 85 s on 16 vCPUs (AMD EPYC)."]}}